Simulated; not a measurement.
{"formula": "Sr2OBr2", "space_group": "Ibam", "property": "effective masses", "method": {"name": "r²SCAN+rVV10 without spin–orbit coupling or phonons, as the bare bands' conductivity masses, averaged over each edge's carriers at 300 K", "program": "The DFT code and BoltzTraP2 26.3.1", "known_error": "We have no test on bands as narrow as its holes', whose masses depend strongly on the functional, and whose real carriers often hop as small polarons, while in our tests the electrons' masses of 12 semiconductors were 8% off HSE06's."}, "notes": ["A carrier's mass is the harmonic mean over directions.", "The distance to the next band is the least at one k-point, among the states within 0.1 eV of the edge.", "Coordinates of k are in the reciprocal axes of the conventional cell.", "The remaining notes are on the crystal's structure and ground state.", "The gap in r²SCAN+rVV10 is typically 20 to 30% too narrow, by our tests."], "structure": {"cell": {"a": 7.07, "b": 12.084, "c": 6.296}, "sites": [["Sr", "8j", 0.187, 0.0946, 0], ["O", "4a", 0, 0, 0.25], ["Br", "8j", 0.1401, 0.3511, 0]], "relaxed_in": "r²SCAN+rVV10", "starting_structure": "a calculated one, made by putting other elements into a structure from the Materials Project or the Crystallography Open Database and relaxing it with the learned potential PET-OMat"}, "values": {"electron_mass_mₑ": 0.37, "electron_masses_by_direction_mₑ": {"along b": 0.32, "along c": 0.39, "along a": 0.4}, "electron_density_of_states_mass_mₑ": 0.37, "effective_density_of_conduction_states_at_300_K_per_cm3": 5.6e+18, "conduction_bottom_at": "Γ", "distance_to_the_next_conduction_band_eV": 1.31, "hole_mass_mₑ": 4.4, "hole_masses_by_direction_mₑ": {"along c": 1.6, "along a": 16, "along b": 50}, "hole_density_of_states_mass_mₑ": 6.8, "effective_density_of_valence_states_at_300_K_per_cm3": 4.4e+20, "valence_top_at": "zone-boundary point k = (0, 1, 0)", "distance_to_the_next_valence_band_eV": 0.06}, "ground_state": {"method": "r²SCAN+rVV10", "program": "dft", "energy_above_hull_meV_per_atom": 17, "magnetic_order": "none"}, "run_times": {"this_property": ["r²SCAN+rVV10 single point with band energies, 2 runs (10 atoms, 32 k-points): 14 s (bands at 48 k-points) and 14 s (bands at 27 k-points) on 4 vCPUs (Intel Xeon).", "r²SCAN+rVV10 single point with band energies, 4 runs (10 atoms, 32 k-points): from 8 s (bands at 276 k-points) to 23 s (bands at 250 k-points) on 16 vCPUs, summing to 65 s.", "BoltzTraP2, band interpolation and Boltzmann transport (10 atoms, 7 bands, 569 irreducible k-points): 25 s on 4 vCPUs (AMD EPYC).", "Together these used 21 vCPU-minutes."]}}